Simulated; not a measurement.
{"material": "amorphous As₂₁Ge₅Te₇₄", "nominal_atomic_percent": {"As": 21.0, "Ge": 5.0, "Te": 74.0}, "how_its_cells_were_made": "A learned potential (a NEP) cooled 6 melts of about 100 atoms (starting temperature 1200 K) at 0.7 K/ps, under 0.3 GPa, and another, PET-MAD, annealed them. VASP, in r²SCAN+rVV10 without spin, then relaxed each glass's atoms and volume at 0 K. The melts were cooled under a load, which was chosen to bring six trial glasses near their measured densities. So fast a quench leaves more disorder than a real glass has, and the composition may really crystallise or unmix.", "cell": "Number 5 of 6. One cell's values scatter about the glass's.", "atoms_in_the_cell": {"As": 20, "Ge": 5, "Te": 72}, "structure": {"method": "A learned potential's quench, last relaxed in r²SCAN+rVV10 by our DFT code.", "cubic_cell_side_angstrom": 14.999, "positions_angstrom": {"As": [[14.72, 9.22, 9.03], [10.65, 4.73, 5.78], [7.7, 9.71, 1.37], [1.87, 8.94, 5.55], [4.99, 3.31, 0.26], [10.35, 0.4, 2.81], [13.6, 9.77, 6.84], [14.87, 2.15, 8.27], [13.33, 8.53, 14.32], [7.08, 13.03, 12.38], [11.9, 4.25, 7.9], [4.05, 5.19, 1.59], [2.67, 1.76, 1.99], [5.17, 2.99, 11.38], [11.79, 11.89, 3.96], [5.78, 10.98, 13.0], [10.39, 11.7, 10.44], [13.3, 12.12, 7.68], [2.72, 3.9, 3.26], [3.45, 2.93, 6.71]], "Ge": [[2.58, 6.41, 8.47], [4.59, 11.8, 0.1], [11.18, 9.38, 7.17], [0.52, 5.05, 2.94], [6.0, 5.51, 3.08]], "Te": [[1.91, 3.16, 13.72], [0.21, 0.95, 2.19], [8.16, 5.8, 1.64], [1.99, 10.11, 8.03], [10.58, 11.98, 7.76], [13.98, 4.66, 0.77], [13.46, 13.39, 5.37], [3.78, 10.63, 4.59], [9.94, 4.05, 9.63], [9.6, 14.15, 5.03], [0.63, 8.32, 11.91], [12.02, 2.11, 3.97], [11.58, 4.0, 2.02], [5.22, 13.92, 10.71], [0.7, 11.79, 1.85], [8.59, 8.2, 12.87], [6.8, 4.6, 7.91], [2.67, 13.5, 0.65], [3.1, 6.6, 5.9], [8.37, 13.84, 0.73], [2.73, 3.86, 9.08], [8.88, 10.68, 14.16], [14.36, 4.64, 5.26], [1.1, 10.96, 12.68], [4.87, 11.94, 6.85], [0.41, 14.1, 13.12], [13.47, 9.86, 3.33], [11.77, 3.44, 11.62], [1.32, 12.16, 4.64], [6.39, 11.84, 2.13], [6.86, 3.57, 4.64], [5.83, 8.27, 6.55], [10.79, 13.79, 12.62], [7.67, 2.63, 12.2], [11.85, 13.43, 1.82], [0.72, 14.75, 8.9], [10.36, 0.7, 14.64], [14.63, 1.56, 14.5], [0.97, 7.58, 2.81], [7.73, 0.83, 10.02], [7.85, 11.22, 10.26], [6.11, 1.56, 2.9], [12.39, 1.67, 7.52], [10.3, 6.41, 14.06], [4.4, 7.85, 9.79], [3.87, 11.39, 11.17], [8.62, 6.4, 6.5], [0.75, 7.51, 14.68], [11.77, 9.52, 10.83], [7.67, 3.4, 0.35], [11.88, 8.44, 1.51], [13.81, 14.24, 10.85], [6.09, 14.86, 14.47], [5.71, 8.25, 0.33], [13.68, 11.12, 14.24], [1.12, 1.85, 5.94], [3.78, 0.43, 3.99], [9.79, 8.99, 5.02], [6.37, 5.93, 10.3], [4.48, 0.88, 8.04], [3.55, 1.04, 12.4], [8.78, 1.31, 6.55], [12.36, 6.64, 5.13], [5.88, 8.02, 3.75], [10.31, 7.89, 9.08], [4.54, 4.85, 13.12], [12.5, 5.99, 12.38], [6.37, 14.59, 6.48], [14.99, 6.59, 8.77], [7.5, 10.55, 6.16], [10.48, 0.37, 10.4], [3.43, 9.64, 1.02]]}}, "density": {"method": "The volume that VASP's r²SCAN+rVV10 gave after the learned potential's quench.", "known_error": "It was about 4% under the measured density in 32 chalcogenide glasses and films.", "g_per_cm3": 5.44}, "thermal_conductivity": {"method": "Calculated by the harmonic theory of Allen and Feldman, in r²SCAN+rVV10 without spin, by our plane-wave PAW DFT code. That relaxed the cell's atoms again at its volume, to 0.003 eV/Å, and found its force constants by perturbation theory, at 300 eV and Γ. They were interpolated to 4×4×4 wavevectors, with the long-ranged forces of the Born charges. A mode's diffusivity sums its couplings to the others by the heat flux, and we gave that sum's delta function a Gaussian's standard deviation of 0.28 meV, which is four spacings of the lower half of the modes. The modes have Bose–Einstein statistics, and the structure is frozen at every temperature. Anharmonicity, the long free paths of sound waves, any electrons' heat and a film's interfaces are left out.", "known_error": "It usually reads low, and it failed its check on changes. For about 35 chalcogenide glasses and films at room temperature, it gave a median of about 0.75 of the measured value, and 0.6 to 1.15 for eight in ten. Most bulk selenides read about 0.7, as did Ge₂Sb₂Te₅, the best-measured film, while one laboratory's films and two Te-rich glasses mostly read high. It followed the changes among bulk Ge–Ga–Se glasses, but among like tellurides it did worse than assuming none. Other temperatures are unchecked, and many such glasses soften or crystallise below 600 K.", "at_300_k_w_per_m_k": 0.129, "along_x_y_and_z_at_300_k_w_per_m_k": [0.131, 0.126, 0.132], "by_temperature_w_per_m_k": {"100 K": 0.123, "150 K": 0.127, "200 K": 0.128, "250 K": 0.129, "300 K": 0.129, "400 K": 0.13, "500 K": 0.13, "600 K": 0.13}}, "dielectric_response": {"method": "Perturbation theory in r²SCAN+rVV10 by our DFT code, on one shifted k-point, with the ions' part from the harmonic modes at Γ. One soft mode can dominate that part in a cell.", "known_error": "These weren't checked against measurements, and defect levels in a quenched cell's gap can inflate them. In 99 chalcogenide cells the electronic constant was a median 6% above that of a method in VASP, and the static one 9%. In this cell, the program warned that the k-points may be too few for this response.", "electronic_dielectric_constant": 18.3, "static_dielectric_constant": 32.4, "mean_born_charges_e": {"As": 1.15, "Ge": 2.16, "Te": -0.47}}, "run_times": ["r²SCAN+rVV10 relaxation, perturbation theory with a field and Allen–Feldman sums in our DFT code (97 atoms): 3,284 s on 16 vCPUs (AMD EPYC)."]}